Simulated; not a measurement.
{"formula": "Cd4TeSe3", "space_group": "P-43m", "property": "refractive index and optical absorption", "method": {"name": "r²SCAN+rVV10 by independent particles, moved to HSE06's gap, without excitons, local fields, phonons or spin–orbit coupling", "program": "dft", "known_error": "In our tests on 54 crystals with direct gaps over 1.2 eV, it missed the refractive index measured below the gap by 3% on average, while Abbe numbers were about a quarter too high, and absorption near the edge was often only half the measured."}, "notes": ["The onsets share the error of HSE06's gap. In our tests on 150 semiconductors to which it gave 1 to 4 eV, HSE06 missed the measured gap by 0.3 eV on average, and was up to about 1 eV too narrow in ionic ones.", "The remaining notes are on the crystal's structure and ground state.", "Without spin–orbit coupling, a narrow gap in r²SCAN+rVV10 of a compound of Sb, Te, Hg or Tl can be too wide as well as too narrow.", "With spin–orbit coupling a gap in r²SCAN+rVV10 is usually too narrow, so it needn't be nearer the real one than the gap without."], "caution": "Some of these results are doubtful; see the notes after them.", "structure": {"cell": {"a": 6.206}, "sites": [["Cd", "4e", 0.2589, 0.2589, 0.2589], ["Te", "1a", 0, 0, 0], ["Se", "3c", 0, 0.5, 0.5]], "relaxed_in": "r²SCAN+rVV10", "starting_structure": "an ordered model of a disordered alloy, made by putting other elements into a structure from the Materials Project or the Crystallography Open Database and relaxing it with the learned potential PET-OMat"}, "values": {"refractive_index_at_long_wavelengths": 2.55, "electronic_permittivity": 6.51, "refractive_index_at_589_nm": 2.73, "abbe_number": null, "onset_of_direct_absorption_at_1_per_μm_eV": 1.42, "onset_above_band_gap_eV": 0.02, "onset_of_direct_absorption_at_10_per_μm_eV": 2.91, "direct_absorption_at_589_nm_per_μm": 5.8, "efficiency_of_an_ideal_solar_cell_0.5_μm_thick_by_direct_absorption_percent": 31.8}, "ground_state": {"method": "r²SCAN+rVV10", "program": "dft", "energy_above_hull_meV_per_atom": 11, "magnetic_order": "none"}, "notes_on_the_results": {"notes": ["Every transition is moved up by 0.47 eV, which makes the least direct gap 1.40 eV, as in HSE06. That is also its band gap.", "The transition across r²SCAN+rVV10's least direct gap, at Γ, is allowed: its Kane energy 2|p|²/m is 9.39 eV, as a mean over polarisations. That is summed over the 3 transitions within about 0.03 eV of the lowest.", "Up to 8 eV, the mean ε₂, smoothed, has peaks of 6.8 at 4.9 eV, 13 at 5.8 eV and 7.7 at 7.3 eV.", "Light of 589 nm lies above the direct gap, so the index there is the real part of a complex one, which we haven't tested and which can change fast with the wavelength. The index rises by 0.0131 from 656 to 486 nm, for an Abbe number of 131.8, which doesn't count, since the crystal absorbs at or near those wavelengths.", "Sunlight (AM1.5G) offers 32.9 mA/cm² above the band gap of 1.40 eV, of which a film 500 nm thick on a mirror, with no reflection at its front, absorbs 31.3. With only the radiative loss of a perfect absorber with that gap, a film's efficiency would be 31.8%.", "Spin–orbit coupling, which is left out, narrows the least direct gap by 0.19 eV, and may move the onsets by as much. The absorption at 589 nm could then be much stronger."]}, "run_times": {"this_property": ["HSE06 single point with band energies (8 atoms, 54 k-points, bands at 1 k-point): 27 s on 16 vCPUs (AMD EPYC).", "r²SCAN+rVV10 single point with independent-particle optics, 2 runs (8 atoms, 128 k-points): 12 s (1 k-point for the optics, 14 empty bands) and 95 s (43 empty bands) on 4 vCPUs (AMD EPYC).", "Together these used 14 vCPU-minutes."]}}